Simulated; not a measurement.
{"formula": "La4FeSb2Se10", "space_group": "Pbcm", "property": "magnetic ordering temperature, exchange couplings and magnons", "method": {"name": "r²SCAN+rVV10 fit to collinear orders' energies, with a classical Monte Carlo", "program": "The DFT code and UppASD 6.0.2", "known_error": "On insulators in our tests, it came within a quarter of the measured ordering temperature for 8 of 17, and was mostly too high."}, "notes": ["The couplings are from the energies of collinear orders, with the relaxed crystal held. 11 runs were made, in cells of up to 136 atoms. The k-meshes have 8 to 12 points.", "The Curie–Weiss temperature is much rougher than an ordering temperature, and can have the wrong sign where couplings compete.", "A coupling's neighbours are the number of such pairs that an atom of its first site has, on average.", "With the same couplings, quantum spins S would have mean-field and Curie–Weiss temperatures (S + 1)/S times as large as these classical ones.", "For Cr, Mn, Fe and Ni, r²SCAN's couplings are about 1.2 to 2.2 times too strong (judging by Alaei et al., arXiv:2504.15764). Classical spins order too low, which partly hides that in the temperature.", "The values leave out spin–orbit coupling.", "The remaining notes are on the crystal's structure and ground state.", "Without a U, the gap in r²SCAN+rVV10 of a compound with moments on an open d shell can be several times too narrow.", "r²SCAN+rVV10 can choose the wrong magnetic order, or give one to a crystal that really has none."], "caution": "Some of these results are doubtful; see the notes after them.", "values": {"neel_temperature_K": 21, "mean_field_temperature_K": 58, "curie_weiss_temperature_K": -31, "model_keeps_the_order": true, "magnon_bandwidth_meV": 9.2, "fastest_magnon_speed_km_per_s": 3.5, "mean_spins_with_what_they_induce_μB": {"Fe": 4.0}, "chief_couplings": [{"pair": "Fe–Fe", "distance_Å": 5.51, "neighbours": 2, "spins": "opposed", "J_meV": -5.77}, {"pair": "Fe–Fe", "distance_Å": 6.93, "neighbours": 2, "spins": "parallel", "J_meV": 1.72}]}, "structure": {"cell": {"a": 15.621, "b": 7.931, "c": 13.853}, "sites": [["La", "4c", 0.1245, 0.25, 0], ["La", "4c", 0.6253, 0.25, 0], ["La", "4d", 0.1891, 0.6245, 0.25], ["La", "4d", 0.4348, 0.3699, 0.25], ["Fe", "4c", 0.3777, 0.25, 0], ["Sb", "4d", 0.0343, 0.9519, 0.25], ["Sb", "4d", 0.2841, 0.048, 0.25], ["Se", "4d", 0.1258, 0.2404, 0.25], ["Se", "4d", 0.3745, 0.7575, 0.25], ["Se", "8e", 0.045, 0.5806, 0.1016], ["Se", "8e", 0.2065, 0.5874, 0.602], ["Se", "8e", 0.2895, 0.077, 0.6023], ["Se", "8e", 0.4642, 0.0814, 0.1055]], "relaxed_in": "r²SCAN+rVV10", "starting_structure": "a measured one from the Crystallography Open Database"}, "ground_state": {"method": "r²SCAN+rVV10", "program": "dft", "energy_above_hull_meV_per_atom": 5, "magnetic_order": "antiferromagnetic"}, "notes_on_the_results": {"notes": ["They are fitted to E = −Σ J e·e over pairs of unit vectors, so a positive J favours parallel spins. There are 5 couplings, out to 12.4 Å, which take in those of longer bonds. Of the couplings, 3 are too small to tell from none, and taken as none. The fit misses the energies by 0.16 meV per spin, where those energies span 15 meV per spin. So large a misfit could hide weak couplings that matter, so the results are rough.", "All of one atom's couplings add up to: Fe +15.0 meV. In such a sum each counts as positive where it favours this order. In the model, parallel spins lie 12 meV per spin above this order, with the structure held.", "In the model this order is stable against every small turn, so no spiral, canting or other order lies lower.", "In one direction its order has next to no stiffness, since its layers or chains are hardly coupled or since couplings cancel, and a lone layer or chain of such spins never quite orders. So the Monte Carlo's figure is only an estimate: the temperature at which the order spreads across the finite sample that was simulated, or across one of its layers. Whether and where the real crystal orders would depend on its anisotropy and on quantum fluctuations, which are left out.", "The magnons are from linear spin-wave theory without anisotropy. The long waves' speed in the slowest direction couldn't be settled.", "The remaining notes are on the crystal's structure and ground state.", "The ground state's band edges weren't searched for again with spin–orbit coupling, so its gap with that may be too wide."]}, "run_times": {"this_property": ["r²SCAN+rVV10 single point, 11 runs (spin-polarised): from 1.9 min (68 atoms, 12 k-points) to 5.5 min (136 atoms, 8 k-points) on 16 vCPUs, summing to 36 min.", "UppASD, classical Heisenberg Monte Carlo temperature scan with the model's ground state and spin waves (4 spins and 8 couplings per cell, supercells of some thousands of spins): 33 s on 16 vCPUs (AMD EPYC).", "Together these used 9.7 vCPU-hours."]}}